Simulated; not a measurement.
{"formula": "MgCo2Sn2", "space_group": "Pmmn", "property": "orbital make-up of the electronic states", "method": {"name": "r²SCAN, with Löwdin's projections of the states", "program": "our DFT code", "known_error": "In our tests on 61 crystals, our DFT code and VASP agreed within 0.05 eV on a centre and 1 point on a share nine times in ten, but another choice of orbitals often changes a share by 10 to 60% of itself, and typically moves a centre by 0.1 eV, or by 0.3 for an early metal's d and 0.7 for a metal's p."}, "notes": ["Our DFT code projects the states on free atoms' orbitals, made orthogonal by Löwdin's method, and our own script averages over energy, so counts and shares are approximate.", "A shell's centre is the mean energy of the middle 80% of its filled states, over all its element's atoms, and its marks are the means around their 10% and 90% points. Its count includes its share of the bonds, so a formally empty shell has one too.", "Energies are from the Fermi level, and states are counted down to −12 eV, or −17 for Sn 5s and Sn 5p. A shell may have gaps between its marks, so its centre is a mean and needn't be a level. Weight in a distant band can pull a mark far out, and the centre too.", "Densities of states are of both spins, and are converged to about 5%, except beside narrow peaks and in dips. Those at the Fermi level are averaged over about 0.1 eV, so beside a steep edge they take in its tail.", "The rest of the states lies in shells that aren't named, such as most elements' outer s, or in no orbital, as between the atoms. Most metals' empty p shells aren't projected on, so their neighbours' counts and shares take in part of that weight.", "These states are calculated without spin–orbit coupling, which would split Sn 5p.", "The remaining notes are on the crystal's structure and ground state.", "r²SCAN puts the magnetic metals Cr, Fe and Co too low in energy beside many of their compounds, so one that has been made can seem unstable, most of all where that element is among its competing phases. r²SCAN puts grey tin, the reference for Sn, about 0.1 eV per atom too far below white tin, the metal (against the real difference in Mehl et al., arXiv:2010.07168). So a metal's formation energy can be about 0.1 eV too high for each Sn atom, as our fit to measured intermetallics also finds, with a wide scatter. That changes its energy above the hull only where elemental Sn is a competing phase.", "r²SCAN can give a metal moments that are too large, or that the real one lacks, and can choose the wrong order."], "caution": "The crystal's structure or ground state is in some doubt; see the notes after the results.", "structure": {"origin_choice": 2, "cell": {"a": 4.247, "b": 4.381, "c": 9.273}, "sites": [["Mg", "2a", 0.25, 0.25, 0.1713], ["Co", "2b", 0.25, 0.75, 0.0115], ["Co", "2b", 0.25, 0.75, 0.3357], ["Sn", "2a", 0.25, 0.25, 0.4895], ["Sn", "2a", 0.25, 0.25, 0.835]], "relaxed_in": "r²SCAN", "starting_structure": "a calculated one from the Alexandria database"}, "values": {"filled_shells": {"Co 3d": {"electrons_per_atom": 8.1, "centre_eV": -1.69, "lower_mark_eV": -3.2, "upper_mark_eV": -0.6}, "Sn 5s": {"electrons_per_atom": 1.5, "centre_eV": -7.87, "lower_mark_eV": -10.1, "upper_mark_eV": -3.6}, "Sn 5p": {"electrons_per_atom": 3.1, "centre_eV": -3.43, "lower_mark_eV": -6.9, "upper_mark_eV": -1.0}}, "states_at_the_fermi_level_per_eV_per_atom": 0.55, "mean_states_per_eV_per_atom_in_ranges_from_the_fermi_level": {"−1.5 to 0 eV": 1.22, "−0.3 to 0 eV": 0.55, "0 to 0.3 eV": 0.54, "0 to 1.5 eV": 0.41}, "shares_at_the_fermi_level_percent": {"Co 3d": 70, "Sn 5p": 18, "Sn 5s": 2, "the rest": 10}, "states_at_the_fermi_level_per_eV_per_atom_of_its_element": {"Co 3d": 0.96, "Sn 5s": 0.031, "Sn 5p": 0.25}}, "ground_state": {"method": "r²SCAN", "program": "our DFT code", "energy_above_hull_meV_per_atom": 111, "magnetic_order": "antiferromagnetic"}, "notes_on_the_results": {"notes": ["Within 1.5 eV of the Fermi level the density of states, per eV and atom and averaged over about 0.1 eV, is highest (1.88) at the lower end of that range. Within 1.5 eV of the Fermi level it is lowest (0.31) at +0.75 eV.", "The remaining notes are on the crystal's structure and ground state.", "In its magnetic order, a distortion strains the crystal by up to 0.8%, which is averaged out in the structure that is given."]}, "run_times": {"this_property": ["Our DFT code, r²SCAN single point with density of states (20 atoms, 144 k-points, 847-point k-mesh for the density of states, spin-polarised): 4.6 min on 16 vCPUs (AMD EPYC)."]}}